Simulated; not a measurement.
{"formula": "In2Nb3Cl9", "space_group": "C2/m", "property": "Bader charges", "method": {"name": "r²SCAN, with Bader's analysis of the density", "program": "our DFT code", "known_error": "In our tests on over 100 crystals, our DFT code's and VASP's mean charges of an element differed by 0.01 e in the median, and by about 0.3 e at most, in perchlorates, where our DFT code's match a calculation with all the electrons."}, "notes": ["Sites are numbered by element in the order of the structure's list, and are given only where an element's atoms differ by 0.05 e or more.", "A Bader charge is not an oxidation state: in a salt it's usually smaller, and in an alloy it also counts how the atoms share the space.", "Our own script averages the atoms' charges, and gives any maximum of the density on a bond between two like atoms of a non-metal or metalloid to those atoms."], "structure": {"cell": {"a": 11.294, "b": 15.105, "c": 9.608, "beta": 116.26}, "sites": [["In", "8j", 0.1059, 0.1488, 0.3429], ["Nb", "4i", 0.3959, 0, 0.1322], ["Nb", "8j", 0.1239, 0.4038, 0.1416], ["Cl", "4g", 0, 0.2718, 0], ["Cl", "4i", 0.2031, 0, 0.6658], ["Cl", "4i", 0.264, 0, 0.2973], ["Cl", "8j", 0.025, 0.3859, 0.3223], ["Cl", "8j", 0.2178, 0.2198, 0.6747], ["Cl", "8j", 0.2324, 0.1145, 0.988]], "relaxed_in": "r²SCAN", "starting_structure": "a calculated one from the Materials Cloud three-dimensional crystals database, as copied in the data set Massive Atomic Diversity"}, "values": {"mean_charges_e": {"In": 0.81, "Nb": 1.39, "Cl": -0.64}, "charges_of_unlike_sites_e": {"Nb1": 1.43, "Nb2": 1.37, "Cl1": -0.63, "Cl2": -0.65, "Cl3": -0.7, "Cl4": -0.6, "Cl5": -0.7, "Cl6": -0.61}, "mean_basin_volumes_Å3": {"In": 32.8, "Nb": 13.8, "Cl": 28.3}}, "ground_state": {"method": "r²SCAN", "program": "our DFT code", "energy_above_hull_meV_per_atom": 0, "magnetic_order": "none"}, "notes_on_the_results": {"notes": ["The remaining notes are on the crystal's structure and ground state.", "At its size, the gap in r²SCAN is typically 20 to 40% too narrow, by our tests, and can be under half the real one."]}, "run_times": {"this_property": ["Our DFT code, r²SCAN single point with Bader charges (28 atoms, 60 k-points): 25 s on 16 vCPUs (AMD EPYC)."]}}